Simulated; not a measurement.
{"formula": "Rb3TlW2S8", "space_group": "P-3m1", "property": "effective masses", "method": {"name": "r²SCAN+rVV10 without spin–orbit coupling or phonons, as the bare bands' conductivity masses, averaged over each edge's carriers at 300 K", "program": "The DFT code and BoltzTraP2 26.3.1", "known_error": "In our tests against HSE06 with spin–orbit coupling, r²SCAN's mean masses were 8% off for the electrons of 12 semiconductors and 13% off for the holes of nine, which were mostly too light."}, "notes": ["A carrier's mass is the harmonic mean over directions.", "The distance to the next band is the least at one k-point, among the states within 0.1 eV of the edge.", "Spin–orbit coupling on its heavy atoms can change the masses markedly.", "The remaining notes are on the crystal's structure and ground state.", "The gap in r²SCAN+rVV10 is typically 20 to 30% too narrow, by our tests.", "With spin–orbit coupling a gap in r²SCAN+rVV10 is usually too narrow, so it needn't be nearer the real one than the gap without."], "caution": "Some of these results are doubtful; see the notes after them.", "structure": {"cell": {"a": 7.247, "c": 9.677}, "sites": [["Rb", "1a", 0, 0, 0], ["Rb", "2d", "1/3", "2/3", 0.3589], ["Tl", "1b", 0, 0, 0.5], ["W", "2d", "1/3", "2/3", 0.7971], ["S", "2d", "1/3", "2/3", 1.0204], ["S", "6i", 0.169, 0.831, 0.7184]], "relaxed_in": "r²SCAN+rVV10", "starting_structure": "a calculated one from the Alexandria database"}, "values": {"electron_mass_mₑ": 1.2, "electron_masses_by_direction_mₑ": {"in the ab plane": 1.1, "along c": 1.4}, "electron_density_of_states_mass_mₑ": 2.5, "effective_density_of_conduction_states_at_300_K_per_cm3": 9.8e+19, "conduction_bottom_at": "L", "distance_to_the_next_conduction_band_eV": 0.16, "hole_mass_mₑ": 1.3, "hole_masses_by_direction_mₑ": {"in the ab plane": 0.98, "along c": 3.9}, "hole_density_of_states_mass_mₑ": 2.1, "effective_density_of_valence_states_at_300_K_per_cm3": 7.8e+19, "valence_top_at": "K", "distance_to_the_next_valence_band_eV": 0.21}, "ground_state": {"method": "r²SCAN+rVV10", "program": "dft", "energy_above_hull_meV_per_atom": 72, "magnetic_order": "none"}, "notes_on_the_results": {"notes": ["With spin–orbit coupling the conduction bottom is at H, so the electrons' masses may differ from these."]}, "run_times": {"this_property": ["r²SCAN+rVV10 single point with band energies, 5 runs (14 atoms, 36 k-points): from 7 s (bands at 24 k-points) to 24 s (bands at 320 k-points) on 16 vCPUs, summing to 92 s.", "r²SCAN+rVV10 single point with band energies (14 atoms, 36 k-points, bands at 7 k-points): 23 s on 4 vCPUs (Intel Xeon).", "BoltzTraP2, band interpolation and Boltzmann transport (14 atoms, 10 bands, 392 irreducible k-points): 11 s on 4 vCPUs (Intel Xeon).", "Together these used 27 vCPU-minutes."]}}